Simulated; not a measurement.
{"formula": "RbKLi2S2", "space_group": "P4mm", "property": "relaxed structure and formation energy", "method": {"name": "r²SCAN", "program": "dft", "known_error": "On compounds other than oxides and halides in our tests, it missed measured formation enthalpies by 0.06 eV per atom and volumes by 1.6% on average. Its competing phases and elements may have used any of our builds. Put on one zero, their energies agreed within 0.13 meV per atom in nine of ten, but about one magnetic run in fifty ended in another state."}, "notes": ["A learned potential took the relaxation's first steps, and DFT finished it. No distortion of lower symmetry was looked for, except any that an order of spins or orbitals brings, so the crystal may be unstable against one.", "The hull is built from a list of measured and predicted phases of these elements, in the same method. Most of those were relaxed by a learned potential and then loosely by DFT, which in a few left the potential's cell as it was.", "A label such as S1 counts that element's sites, in the structure's order.", "The formation energy is relative to bcc Rb, bcc K, bcc Li and orthorhombic S₈.", "Our list of phases has no other structure of this formula, so none was compared.", "The gap in r²SCAN is typically 20 to 30% too narrow, by our tests."], "values": {"formation_energy_eV_per_atom": -1.404, "energy_above_hull_meV_per_atom": 5, "cohesive_energy_eV_per_atom": 3.18, "band_gap_eV": 3.49, "gap_is_direct": false, "least_direct_gap_eV": 3.55, "density_g_per_cm3": 2.47, "volume_Å3_per_atom": 22.66, "magnetic_order": "none", "dimensions_of_bonding": 3, "is_polar": true, "nearest_neighbours_Å": {"Li–S": 2.52, "K–Li": 3.21, "Rb–Li": 3.31}, "neighbours": {"Rb": "4 Li at 3.31 Å, 5 S (4 at 3.31 and 1 at 3.36 Å) and 4 K at 3.85 Å [1 more S at 3.80 Å]", "K": "4 Li at 3.21 Å, 6 S (4 at 3.25, 1 at 3.53 and 1 at 3.63 Å) and 4 Rb at 3.85 Å", "Li": "4 S (2 at 2.52 and 2 at 2.54 Å), 4 Li at 3.08 Å, 2 K at 3.21 Å and 2 Rb at 3.31 Å [LiS₄ tetrahedron, angles 105 to 120°]", "S1": "4 Li at 2.54 Å, 4 K at 3.25 Å and 1 Rb at 3.36 Å", "S2": "4 Li at 2.52 Å, 4 Rb at 3.31 Å and 2 K at 3.53 and 3.63 Å"}, "lowest_mixture_of_other_formulas": [{"formula": "KLiS", "space_group": "P4/nmm", "share_of_atoms": 0.5, "formation_energy_eV_per_atom": -1.428, "structure_is_from": "the Materials Project"}, {"formula": "RbLiS", "space_group": "P4/nmm", "share_of_atoms": 0.5, "formation_energy_eV_per_atom": -1.39, "structure_is_from": "the Materials Project"}], "energy_above_that_mixture_meV_per_atom": 5}, "structure": {"cell": {"a": 4.358, "c": 7.16}, "sites": [["Rb", "1a", 0, 0, 0], ["K", "1b", 0.5, 0.5, 0.3233], ["Li", "2c", 0.5, 0, 0.6526], ["S", "1a", 0, 0, 0.4696], ["S", "1b", 0.5, 0.5, 0.8299]], "relaxed_in": "r²SCAN", "before_relaxation": {"source": "a calculated one from the Open Quantum Materials Database", "space_group": "P4mm", "cell": {"a": 4.339, "c": 7.117}, "sites": [["Rb", "1a", 0, 0, 0], ["K", "1b", 0.5, 0.5, 0.3208], ["Li", "2c", 0.5, 0, 0.6516], ["S", "1a", 0, 0, 0.4677], ["S", "1b", 0.5, 0.5, 0.8303]]}}, "notes_on_the_results": {"notes": ["Through its 4 S, Li shares edges with 4 Li, and corners with 4 Li (Li–S–Li 118 to 120°). That count leaves out Rb and K.", "No moments survive from a start with parallel spins.", "The band gap is indirect, from Z to Γ. The least direct gap lies at Γ."]}, "run_times": {"relaxation_and_ground_state": ["The learned potential PET-MAD, first guess at the structure, which DFT may not use (6 atoms): 10 s on 4 vCPUs (AMD EPYC).", "r²SCAN single point, 2 runs (6 atoms): 8 s (294 k-points) and 9 s (64 k-points, spin-polarised) on 4 vCPUs (Intel Xeon).", "r²SCAN relaxation (6 atoms, 64 k-points, 4 steps): 11 s on 4 vCPUs (Intel Xeon).", "r²SCAN single point with band energies, 2 runs (6 atoms, 64 k-points): 5 s (bands at 11 k-points) and 10 s (bands at 64 k-points) on 4 vCPUs (Intel Xeon).", "Together these used 3.5 vCPU-minutes."]}}